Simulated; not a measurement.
{"formula": "NbPd2", "space_group": "I4/mmm", "property": "Bader charges", "method": {"name": "r²SCAN, with Bader's analysis of the density", "program": "our DFT code", "known_error": "In our tests on over 100 crystals, our DFT code's and VASP's mean charges of an element differed by 0.01 e in the median, and by about 0.3 e at most, in perchlorates, where our DFT code's match a calculation with all the electrons."}, "notes": ["A Bader charge is not an oxidation state: in a salt it's usually smaller, and in an alloy it also counts how the atoms share the space.", "Our own script averages the atoms' charges, and gives any maximum of the density on a bond between two like atoms of a non-metal or metalloid to those atoms.", "Electrons between the atoms, as in an electride, count as an atom's unless the density has a maximum there."], "caution": "The crystal's structure or ground state is in some doubt; see the notes after the results.", "values": {"mean_charges_e": {"Nb": 1.47, "Pd": -0.73}, "mean_basin_volumes_Å3": {"Nb": 13.1, "Pd": 17.3}}, "structure": {"cell": {"a": 3.367, "c": 8.416}, "sites": [["Nb", "2a", 0, 0, 0], ["Pd", "4e", 0, 0, 0.3366]], "relaxed_in": "r²SCAN", "starting_structure": "a guess, made by putting other elements into a known structure and scaling its cell"}, "ground_state": {"method": "r²SCAN", "program": "our DFT code", "energy_above_hull_meV_per_atom": 47, "magnetic_order": "none"}, "notes_on_the_results": {"notes": ["The remaining notes are on the crystal's structure and ground state.", "The crystal lies 47 meV per atom above another structure of this formula, one from the Materials Project in space group Immm."]}, "run_times": {"this_property": ["Our DFT code, r²SCAN single point with Bader charges (3 atoms, 4,608 k-points): 13 s on 4 vCPUs (AMD EPYC)."]}}